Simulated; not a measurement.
{"formula": "K2Mg3Cl8", "space_group": "C2/m", "property": "band gap", "method": {"name": "HSE06, without phonons or spin–orbit coupling, but for the values that name the coupling", "program": "dft"}, "notes": ["HSE06's band edges were sought on its k-mesh, at points where the ground state's bands lie at or near their edges, and where its own levels pointed to a narrower gap. So a place that symmetry doesn't fix is usually taken from those bands, and is only rough.", "Coordinates of k are in the reciprocal axes of the conventional cell."], "values": {"band_gap_eV": 6.47, "gap_type": "indirect", "valence_top_at": "near k = (0.2, 0.5, −0.32)", "conduction_bottom_at": "Γ", "least_direct_gap_eV": 6.56, "least_direct_gap_at": "Γ", "band_gap_with_spin_orbit_eV": 6.47}, "structure": {"cell": {"a": 14.832, "b": 7.453, "c": 6.423, "beta": 107.76}, "sites": [["K", "4i", 0.2633, 0, 0.8323], ["Mg", "2a", 0, 0, 0], ["Mg", "4h", 0, 0.2611, 0.5], ["Cl", "4i", 0.0972, 0, 0.3998], ["Cl", "4i", 0.3939, 0, 0.5506], ["Cl", "8j", 0.0963, 0.2321, 0.8908]], "relaxed_in": "r²SCAN+rVV10", "starting_structure": "a calculated one from the Open Quantum Materials Database"}, "ground_state": {"method": "r²SCAN+rVV10", "program": "dft", "energy_above_hull_meV_per_atom": 23, "band_gap_eV": 5.72, "magnetic_order": "none"}, "notes_on_the_results": {"notes": ["Spin–orbit coupling doesn't change the gap in r²SCAN on this structure, and so is taken not to change HSE06's."], "on_the_method": {"known_error": "In our tests on 19 halides to which it gave over 6 eV, HSE06 was 2 eV narrower than the measured gap on average."}}, "run_times": {"this_property": ["HSE06 single point with band energies (13 atoms, 24 k-points, bands at 7 k-points): 18 s on 16 vCPUs (AMD EPYC).", "r²SCAN single point, 2 runs (13 atoms): 8 s (30 k-points) and 14 s (120 k-points) on 4 vCPUs (AMD EPYC).", "r²SCAN single point with band energies (13 atoms, 30 k-points, bands at 68 k-points): 8 s on 16 vCPUs (AMD EPYC).", "r²SCAN single point with band energies, 2 runs (13 atoms, 30 k-points): 12 s (bands at 15 k-points) and 17 s (bands at 35 k-points) on 4 vCPUs (AMD EPYC).", "r²SCAN+SOC single point with band energies (13 atoms, 30 k-points, with a search for the band edges over many further k-points): 13 s on 16 vCPUs (AMD EPYC).", "Together these used 14 vCPU-minutes.", "Of these, the runs added for a study of the band edges with spin–orbit coupling (methods run: r²SCAN, r²SCAN+SOC) used 9.0 vCPU-minutes.", "A calculation may also rest on runs that weren't added for it."]}}